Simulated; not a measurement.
{"formula": "Rb2KPb2F7", "space_group": "C2/m", "property": "electric field gradients and quadrupole couplings", "method": {"name": "r²SCAN", "program": "dft", "known_error": "In our tests on 74 crystals, 83 quadrupole couplings of various elements lay typically 10% from the measured ones, and within 25% four times in five, though small ones can be far off."}, "notes": ["The gradients are for atoms at rest. Vzz is the tensor's principal value of largest size. A coupling is the size of eQVzz/h, for the isotope's tabulated quadrupole moment Q (Stone, IAEA, INDC(NDS)-0833, 2021). A site's number counts its element's sites in the structure's order.", "Spin–orbit coupling is left out, which can move the gradients at and beside Pb. In our tests it moved some heavy elements' by next to nothing, and Bi's in Bi₂Se₃ by over half.", "We haven't compared a gradient at Pb with measurement, so the known error doesn't cover it.", "The remaining notes are on the crystal's structure and ground state.", "Without spin–orbit coupling, the gap in r²SCAN of a halide of Tl or Pb is typically about 10% too narrow.", "With spin–orbit coupling a gap in r²SCAN is usually too narrow, so it needn't be nearer the real one than the gap without."], "caution": "Some of these results are doubtful; see the notes after them.", "values": {"sites": {"Rb": {"Vzz_1e21_V_per_m2": -6.09, "asymmetry": 1.0, "isotope": "87Rb", "quadrupole_coupling_size_MHz": 19.7, "highest_NQR_line_MHz": 11.3}, "K": {"Vzz_1e21_V_per_m2": -2.9, "asymmetry": 0.26, "Vzz_axis": "at 31° to its shortest bond (to F)", "isotope": "39K", "quadrupole_coupling_size_MHz": 4.23, "highest_NQR_line_MHz": 2.14}, "Pb": {"Vzz_1e21_V_per_m2": -10.1, "asymmetry": 0.03}, "F1": {"Vzz_1e21_V_per_m2": 4.77, "asymmetry": 0.26}, "F2": {"Vzz_1e21_V_per_m2": 1.31, "asymmetry": 0.65}, "F3": {"Vzz_1e21_V_per_m2": 4.95, "asymmetry": 0.4}}}, "structure": {"cell": {"a": 5.862, "b": 7.266, "c": 12.355, "beta": 102.22}, "sites": [["Rb", "4i", 0.1886, 0, 0.3769], ["K", "2a", 0, 0, 0], ["Pb", "4i", 0.404, 0, 0.8028], ["F", "2b", 0, 0.5, 0], ["F", "4i", 0.2814, 0, 0.6007], ["F", "8j", 0.0918, 0.1857, 0.8146]], "relaxed_in": "r²SCAN", "starting_structure": "a calculated one from the Alexandria database"}, "ground_state": {"method": "r²SCAN", "program": "dft", "energy_above_hull_meV_per_atom": 68, "magnetic_order": "none"}, "notes_on_the_results": {"notes": ["Where the asymmetry is near 1, Vzz's sign and axis say little."]}, "run_times": {"this_property": ["r²SCAN single point with electric field gradients (12 atoms, 147 k-points): 27 s on 4 vCPUs (Intel Xeon)."]}}